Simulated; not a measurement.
{"formula": "Hg2Zn2O2(SO4)2·H2O", "space_group": "Pbcm", "property": "orbital make-up of the electronic states", "method": {"name": "r²SCAN, with Löwdin's projections of the states", "program": "our DFT code", "known_error": "In our tests on 61 crystals, our DFT code and VASP agreed within 0.05 eV on a centre and 1 point on a share nine times in ten, but another choice of orbitals often changes a share by 10 to 60% of itself, and typically moves a centre by 0.1 eV, or by 0.3 for an early metal's d and 0.7 for a metal's p."}, "notes": ["Our DFT code projects the states on free atoms' orbitals, made orthogonal by Löwdin's method, and our own script averages over energy, so counts and shares are approximate.", "A shell's centre is the mean energy of the middle 80% of its filled states, over all its element's atoms, and its marks are the means around their 10% and 90% points. Its count includes its share of the bonds, so a formally empty shell has one too.", "What a shell has below the lowest energy that is counted, as in the 2s bands of N, O and F, is left out, so its count can be short.", "In our tests against measurement (in arXiv:1505.05245 and arXiv:2007.11150), r²SCAN put the d states of Zn and Cd 1.6 to 3.2 eV too high.", "Energies are from the valence-band top, and states are counted down to −12 eV, or −17 for Hg 5d and Zn 3d. A shell may have gaps between its marks, so its centre is a mean and needn't be a level. Weight in a distant band can pull a mark far out, and the centre too.", "The shares of the highest filled and the lowest empty state are means over any states that are degenerate with them. Those within 0.3 eV can differ, since a flatter band nearby can outweigh that state.", "These states are calculated without spin–orbit coupling, which would split Hg 5d.", "The remaining notes are on the crystal's structure and ground state.", "The gap in r²SCAN is typically 20 to 30% too narrow, by our tests."], "caution": "Some of these results are doubtful; see the notes after them.", "values": {"filled_shells": {"Hg 5d": {"electrons_per_atom": 9.7, "centre_eV": -4.88, "lower_mark_eV": -6.4, "upper_mark_eV": -2.8}, "Zn 3d": {"electrons_per_atom": 10.0, "centre_eV": -3.92, "lower_mark_eV": -5.2, "upper_mark_eV": -2.1}, "H 1s": {"electrons_per_atom": 0.4, "centre_eV": -7.41, "lower_mark_eV": -9.0, "upper_mark_eV": -4.8}, "S 3p": {"electrons_per_atom": 1.2, "centre_eV": -6.18, "lower_mark_eV": -7.4, "upper_mark_eV": -3.1}, "O 2p": {"electrons_per_atom": 5.0, "centre_eV": -3.1, "lower_mark_eV": -7.2, "upper_mark_eV": -0.4}}, "shares_within_0.3_eV_of_the_valence_band_top_percent": {"O 2p": 84, "Zn 3d": 8, "Hg 5d": 5, "the rest": 3}, "shares_within_0.3_eV_of_the_conduction_band_bottom_percent": {"O 2p": 17, "Hg 5d": 8, "H 1s": 1, "the rest": 74}, "shares_of_the_highest_filled_state_percent": {"O 2p": 82, "Zn 3d": 8, "Hg 5d": 7, "the rest": 4}, "shares_of_the_lowest_empty_state_percent": {"O 2p": 14, "Hg 5d": 8, "H 1s": 1, "the rest": 76}}, "structure": {"cell": {"a": 6.143, "b": 11.23, "c": 12.975}, "sites": [["Hg", "4d", 0.0273, 0.1719, 0.25], ["Hg", "4d", 0.2953, 0.9215, 0.25], ["Zn", "8e", 0.4767, 0.6682, 0.1259], ["H", "8e", 0.1897, 0.6912, 0.5297], ["S", "8e", 0.2337, 0.089, 0.5769], ["O", "4c", 0.7076, 0.25, 0], ["O", "4d", 0.2811, 0.7363, 0.25], ["O", "4d", 0.3352, 0.1037, 0.25], ["O", "8e", 0.0116, 0.1313, 0.5982], ["O", "8e", 0.2532, 0.5348, 0.1155], ["O", "8e", 0.2825, 0.0944, 0.0345], ["O", "8e", 0.3914, 0.164, 0.6349]], "relaxed_in": "r²SCAN", "starting_structure": "a measured one from the Crystallography Open Database"}, "ground_state": {"method": "r²SCAN", "program": "our DFT code", "energy_above_hull_meV_per_atom": 0, "magnetic_order": "none"}, "notes_on_the_results": {"notes": ["The rest of the states lies in shells that aren't named, such as most elements' outer s, or in no orbital, as between the atoms. At the conduction-band bottom it is so large that the named shells are a poor description. Most metals' empty p shells aren't projected on, so their neighbours' counts and shares take in part of that weight."]}, "run_times": {"this_property": ["Our DFT code, r²SCAN single point with density of states (76 atoms, 36 k-points, 225-point k-mesh for the density of states): 5.2 min on 16 vCPUs (Intel Xeon)."]}}